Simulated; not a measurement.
{"formula": "CaMgSi2O6", "space_group": "C2/c", "property": "refractive index and optical absorption", "method": {"name": "r²SCAN by independent particles, moved to HSE06's gap, without excitons, local fields, phonons or spin–orbit coupling", "program": "dft", "known_error": "In our tests on 54 crystals with direct gaps over 1.2 eV, it missed the refractive index measured below the gap by 3% on average, while Abbe numbers were about a quarter too high, and absorption near the edge was often only half the measured."}, "notes": ["The onsets share the error of HSE06's gap. In our tests on 19 crystals other than halides to which it gave over 6 eV, HSE06 missed the measured gap, mostly an edge of absorption, by 0.65 eV on average, and was usually too narrow.", "The remaining notes are on the crystal's structure and ground state.", "A crystal with this formula and space group has been made, but this one began from another, predicted structure, and needn't have the same arrangement of atoms.", "The gap in r²SCAN is typically 20 to 30% too narrow, by our tests."], "structure": {"cell": {"a": 10.279, "b": 9.494, "c": 5.51, "beta": 112.22}, "sites": [["Ca", "4e", 0, 0.1065, 0.25], ["Mg", "4e", 0, 0.7484, 0.25], ["Si", "8f", 0.2044, 0.4161, 0.1759], ["O", "8f", 0.1148, 0.274, 0.1232], ["O", "8f", 0.1262, 0.0996, 0.6934], ["O", "8f", 0.1588, 0.4813, 0.8741]], "relaxed_in": "r²SCAN", "starting_structure": "a calculated one from the Alexandria database"}, "values": {"refractive_index_at_long_wavelengths": 1.6, "electronic_permittivity": 2.56, "refractive_index_at_589_nm": 1.61, "refractive_index_at_589_nm_by_polarisation": {"at 9° from a": 1.6, "along b": 1.61, "nearly perpendicular to the ab plane": 1.62}, "birefringence_at_long_wavelengths": 0.017, "birefringence_at_589_nm": 0.017, "abbe_number": 73, "onset_of_direct_absorption_at_1_per_μm_eV": 7.05, "onset_above_band_gap_eV": 0.68, "onset_of_direct_absorption_at_10_per_μm_eV": 8.22, "direct_absorption_at_589_nm_per_μm": 0, "efficiency_of_an_ideal_solar_cell_0.5_μm_thick_by_direct_absorption_percent": 0.0}, "measured": ["Measured: refractive index 1.695 (powder, white light).", "Measured: refractive index 1.685 (diopside, single crystal, at 589 nm, mean of the principal indices).", "Measured: refractive index 1.67 (diopside, at 589 nm, single value).", "Measured: refractive index 1.685 (diopside, at 589 nm, mean of highest and lowest indices).", "Measured: size of the birefringence 0.029 (diopside, single crystal, natural gem material).", "Measured: size of the birefringence 0.03 (diopside, at 589 nm)."], "ground_state": {"method": "r²SCAN", "program": "dft", "energy_above_hull_meV_per_atom": 80, "magnetic_order": "none"}, "notes_on_the_results": {"notes": ["Every transition is moved up by 1.12 eV, which makes the least direct gap 6.40 eV, as in HSE06. The band gap in HSE06 is 6.37 eV, and without phonons nothing is absorbed between the two.", "The transition across r²SCAN's least direct gap, at Γ, is weak: its Kane energy 2|p|²/m is 0.58 eV, as a mean over polarisations. The first transition at that point whose mean Kane energy is 1 eV or more lies 1.08 eV higher.", "Direct absorption that is under 1 per μm, but can still matter in a thick piece, begins at the least direct gap of 6.40 eV.", "Some polarisation reaches 1 per μm at 6.46 eV, and at 7.29 eV all of them do, a spread of 0.83 eV. The first polarisation lies at 27° from c and the last at 44° from a, 85° apart.", "Up to 13 eV, the mean ε₂, smoothed by 0.1 eV, has a peak of 3.1 at 11.8 eV.", "The remaining notes are on the crystal's structure and ground state.", "The crystal lies 80 meV per atom above another structure of this formula, a measured one (COD 1000007) in space group C2/c too but with its atoms arranged differently."]}, "run_times": {"this_property": ["HSE06 single point with band energies (20 atoms, 24 k-points, bands at 4 k-points): 23 s on 16 vCPUs (Intel Xeon).", "r²SCAN single point with independent-particle optics (20 atoms, 75 k-points, 130 bands, k·p interpolation between the k-points): 72 s on 4 vCPUs (Intel Xeon).", "r²SCAN single point with independent-particle optics (20 atoms, 75 k-points, 1 k-point for the optics, 47 empty bands): 25 s on 4 vCPUs (Intel Xeon).", "Together these used 13 vCPU-minutes."]}}